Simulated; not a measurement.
{"formula": "LuWO4", "space_group": "I4_1/a", "property": "effective masses", "method": {"name": "r²SCAN+U without spin–orbit coupling or phonons, as the bare bands' conductivity masses, averaged over each edge's carriers at 300 K", "program": "The DFT code and BoltzTraP2 26.3.1"}, "notes": ["A carrier's mass is the harmonic mean over directions.", "The distance to the next band is the least at one k-point, among the states within 0.1 eV of the edge.", "The masses are averaged over magnetic domains.", "Spin–orbit coupling on its heavy atoms can change the masses markedly.", "r²SCAN puts lutetium's filled 4f level too high, so it may form the valence top here or mix into it, where a real crystal's doesn't.", "The moments are held in their order, which a real crystal may have lost at 300 K. Another order, even of nearly the same energy, can halve or double a heavy mass.", "These masses can depend strongly on the U, and with the same U two codes differed by a quarter in one of our tests. Real carriers in such a crystal may hop as small polarons, which are left out.", "The remaining notes are on the crystal's structure and ground state.", "The gap in r²SCAN+U may be too narrow, but a U on Mo or W can also open a gap in a crystal that is really a metal.", "The magnetic orders were compared without spin–orbit coupling, which is strong on W, and can change which is lowest.", "r²SCAN+U can choose the wrong magnetic order, or give one to a crystal that really has none.", "A U can give moments to a compound with one d electron that really has none, as it does the metal SrVO₃, and VO₂, whose ions really pair."], "caution": "Some of these results are doubtful; see the notes after them.", "structure": {"origin_choice": 2, "cell": {"a": 5.154, "c": 10.831}, "sites": [["Lu", "4a", 0, 0.25, 0.125], ["W", "4b", 0, 0.25, 0.625], ["O", "16f", 0.1808, 0.0095, 0.2913]], "relaxed_in": "r²SCAN+U (U = 3 eV on W)", "starting_structure": "a calculated one from the Alexandria database"}, "values": {"electron_mass_mₑ": 6.2, "electron_masses_by_direction_mₑ": {"in the ab plane": 5.7, "along c": 7.4}, "electron_density_of_states_mass_mₑ": 7.2, "effective_density_of_conduction_states_at_300_K_per_cm3": 4.9e+20, "distance_to_the_next_conduction_band_of_its_spin_eV": 0.0, "hole_mass_mₑ": 3.1, "hole_masses_by_direction_mₑ": {"in the ab plane": 4.1, "along c": 2.1}, "hole_density_of_states_mass_mₑ": 3.9, "effective_density_of_valence_states_at_300_K_per_cm3": 1.9e+20, "distance_to_the_next_valence_band_of_its_spin_eV": 0.57}, "ground_state": {"method": "r²SCAN+U", "program": "dft", "energy_above_hull_meV_per_atom": 38, "magnetic_order": "antiferromagnetic"}, "notes_on_the_results": {"notes": ["The magnetic cell is twice as large as the crystal's primitive cell. That folds the bands, so the next band can be the same one, brought from another wavevector.", "The remaining notes are on the crystal's structure and ground state.", "Another structure of this formula, one from the Materials Project in space group P2/c, lies 29 meV per atom below the crystal."], "on_the_method": {"known_error": "We have no test on magnets or on bands as narrow as its electrons' and holes', whose masses depend strongly on the functional and the U, and whose real carriers often hop as small polarons."}}, "run_times": {"this_property": ["r²SCAN+U single point with band energies, 5 runs (24 atoms, 128 k-points, spin-polarised): from 19 s (bands at 1 k-point) to 88 s (bands at 320 k-points) on 16 vCPUs (AMD EPYC), summing to 4.9 min.", "BoltzTraP2, band interpolation and Boltzmann transport (24 atoms, 12 bands, 368 irreducible k-points): 5 s on 4 vCPUs (Intel Xeon).", "Together these used 79 vCPU-minutes."]}}